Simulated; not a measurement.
{"formula": "BaMgB2O5", "space_group": "C2", "property": "orbital make-up of the electronic states", "method": {"name": "r²SCAN, with Löwdin's projections of the states", "program": "our DFT code", "known_error": "In our tests on 61 crystals, our DFT code and VASP agreed within 0.05 eV on a centre and 1 point on a share nine times in ten, but another choice of orbitals often changes a share by 10 to 60% of itself, and typically moves a centre by 0.1 eV, or by 0.3 for an early metal's d and 0.7 for a metal's p."}, "notes": ["Our DFT code projects the states on free atoms' orbitals, made orthogonal by Löwdin's method, and our own script averages over energy, so counts and shares are approximate.", "A shell's centre is the mean energy of the middle 80% of its filled states, over all its element's atoms, and its marks are the means around their 10% and 90% points. Its count includes its share of the bonds, so a formally empty shell has one too.", "What a shell has below the lowest energy that is counted, as in the 2s bands of N, O and F, is left out, so its count can be short.", "Energies are from the valence-band top, and states are counted down to −12 eV, or −17 for Ba 5p. A shell may have gaps between its marks, so its centre is a mean and needn't be a level. Weight in a distant band can pull a mark far out, and the centre too.", "The shares of the highest filled and the lowest empty state are means over any states that are degenerate with them. Those within 0.3 eV can differ, since a flatter band nearby can outweigh that state.", "The empty d shell of Ba is projected on for the shares, and not for the counts.", "The d shell of Ba is wide enough to take in part of the neighbours' states, so its weight in the filled states can be too high.", "These states are calculated without spin–orbit coupling, which would split Ba 5p.", "The remaining notes are on the crystal's structure and ground state.", "The gap in r²SCAN is typically 20 to 30% too narrow, by our tests."], "caution": "Some of these results are doubtful; see the notes after them.", "values": {"filled_shells": {"Ba 5p": {"electrons_per_atom": 5.9, "centre_eV": -10.16, "lower_mark_eV": -10.3, "upper_mark_eV": -9.1}, "B 2p": {"electrons_per_atom": 1.1, "centre_eV": -4.18, "lower_mark_eV": -6.9, "upper_mark_eV": -2.5}, "O 2p": {"electrons_per_atom": 5.1, "centre_eV": -2.41, "lower_mark_eV": -5.7, "upper_mark_eV": -0.5}}, "shares_within_0.3_eV_of_the_valence_band_top_percent": {"O 2p": 95, "Ba 5d": 2, "the rest": 3}, "shares_within_0.3_eV_of_the_conduction_band_bottom_percent": {"Ba 5d": 9, "O 2p": 3, "the rest": 88}, "shares_of_the_highest_filled_state_percent": {"O 2p": 96, "Ba 5d": 2, "the rest": 2}, "shares_of_the_lowest_empty_state_percent": {"Ba 5d": 8, "O 2p": 1, "the rest": 91}}, "structure": {"cell": {"a": 6.405, "b": 9.217, "c": 4.037, "beta": 97.75}, "sites": [["Ba", "2a", 0, 0, 0], ["Mg", "2b", 0, 0.4032, 0.5], ["B", "4c", 0.1725, 0.6931, 0.3741], ["O", "2b", 0, 0.7618, 0.5], ["O", "4c", 0.1979, 0.2793, 0.7798], ["O", "4c", 0.2067, 0.5485, 0.4127]], "relaxed_in": "r²SCAN", "starting_structure": "a calculated one, made by putting other elements into a structure from the Materials Project or the Crystallography Open Database and relaxing it with the learned potential PET-OMat"}, "ground_state": {"method": "r²SCAN", "program": "our DFT code", "energy_above_hull_meV_per_atom": 25, "magnetic_order": "none"}, "notes_on_the_results": {"notes": ["The highest energy at which Ba 5p holds most of the states is −9.91 eV, and the next band begins 2.40 eV above that.", "The rest of the states lies in shells that aren't named, such as most elements' outer s, or in no orbital, as between the atoms. At the conduction-band bottom it is so large that the named shells are a poor description. Most metals' empty p shells aren't projected on, so their neighbours' counts and shares take in part of that weight.", "The remaining notes are on the crystal's structure and ground state.", "The crystal lies 25 meV per atom above another structure of this formula, one built by analogy with a form of SrMgB₂O₅, in space group P2_1/c."]}, "run_times": {"this_property": ["Our DFT code, r²SCAN single point with density of states, 2 runs (9 atoms, 175 k-points, 1,694-point k-mesh for the density of states): 21 s each on 16 vCPUs (AMD EPYC).", "Of these, the runs added for the analysis of the shells (methods run: r²SCAN) used 5.6 vCPU-minutes.", "Of these, the runs added for the analysis of the band edges (methods run: r²SCAN) used 5.6 vCPU-minutes.", "A calculation may also rest on runs that weren't added for it."]}}